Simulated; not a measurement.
{"formula": "KLuW2O8", "space_group": "C2/c", "property": "the electronic and static permittivities, Born charges and optical vibrations at Γ", "method": {"name": "the dielectric response, starting from the crystal as relaxed in r²SCAN+D4", "program": "our DFT code", "run_in": "r²SCAN+D4", "as_run": ["Our DFT code calculated the response to a field by perturbation theory in r²SCAN, and the vibrations at Γ from displacements in r²SCAN+D4, for the relaxed crystal."], "by_quantity": ["birefringence: r²SCAN, of the electrons alone, at long wavelengths; in size", "electronic permittivity: r²SCAN", "refractive index: r²SCAN, of the electrons alone, at long wavelengths"], "in_general": "Perturbation theory gives the electronic permittivity and, except in most magnets, the Born charges. Where it can't take the ground state's functional, another stands in. Harmonic vibrations give the ions' part. Against measurements, r²SCAN's electronic permittivity was typically 5% off (HSE06's 2%), at worst 31% high or 66% low, and the top frequency 3%. Across 120 crystals, r²SCAN's static permittivity was typically 4% off below 20, and 21% above. Our DFT code gives the electrons' response and force constants. A repeat uses VASP. Our own scripts take slopes where runs give only forces or Berry phases, impose symmetry and sum rules, find the modes, and apply Gonze and Lee's formulas."}, "notes": ["Our DFT code calculated the response to a field by perturbation theory in r²SCAN, and the vibrations at Γ from displacements in r²SCAN+D4, for the relaxed crystal."], "structure": {"cell": {"a": 10.589, "b": 10.215, "c": 7.468, "beta": 130.78}, "sites": [["K", "4e", 0, 0.201, 0.25], ["Lu", "4e", 0, 0.7727, 0.25], ["W", "8f", 0.1981, 0.4996, 0.2355], ["O", "8f", 0.0224, 0.3902, 0.9678], ["O", "8f", 0.1244, 0.0841, 0.688], ["O", "8f", 0.1923, 0.4234, 0.4454], ["O", "8f", 0.2212, 0.1583, 0.1213]], "relaxed_in": "r²SCAN+D4", "starting_structure": "a measured one from the Crystallography Open Database"}, "values": {"electronic_permittivity": "4.16 (in r²SCAN)", "static_permittivity": 12.9, "refractive_index": "2.039 (in r²SCAN)", "birefringence": "0.085 (in r²SCAN)", "lowest_optical_vibration_at_Γ_in_cm⁻¹": 64, "highest_vibration_at_Γ_without_the_longitudinal_shift_in_cm⁻¹": 944, "highest_vibration_at_Γ_with_the_longitudinal_shift_in_cm⁻¹": 948}, "notes_on_the_results": {"notes": ["Electronic permittivity ε∞, with the ions held: 3.98 along b, and from 4.17 to 4.33 in the plane of a and c, with a mean of 4.16. Well below the gap and above the vibrations, the mean gives a refractive index of 2.039, and the birefringence is 0.085.", "Born charges in e, as means over directions, with their range over an element's sites: K +1.25, Lu +4.63, W +5.82, O −2.40 to −2.06.", "Static permittivity, with the ions free and the cell held: 11.4 along b, and from 11.9 to 15.4 in the plane of a and c, with a mean of 12.9. Of the 8.73 that the ions add to the mean, 1.45 comes from the vibration at 264 cm⁻¹ (kinetic energy 86% O and 13% W), 1.01 from that at 159 cm⁻¹ (49% K, 23% W, 15% Lu and 13% O) and 0.72 from that at 145 cm⁻¹ (71% K, 13% W and 10% Lu). The lowest vibration that adds 0.1 or more is at 101 cm⁻¹ (50% W, 37% Lu and 11% O), and adds 0.16. The polar vibrations' mean frequency, weighted by what each adds and taken over inverse squares, is 188 cm⁻¹.", "Optical vibrations at Γ, without the longitudinal shift, run from 64 to 944 cm⁻¹, and number 69. The lowest one's kinetic energy is 56% Lu and 36% W, and the highest one's 97% O. With the field that a long polar wave brings, the highest frequency in any direction is 948 cm⁻¹."]}, "run_times": {"this_calculation": ["Our DFT code, r²SCAN+D4 finite-difference Γ-point phonons with their ground state (24 atoms, 3×3×3 k-mesh): 2.9 min on 16 vCPUs (Intel Xeon).", "Our DFT code, r²SCAN DFPT permittivity and Born charges with their ground state (24 atoms, 3×3×3 k-mesh, further k-points of its own for the field's response): 22 s on 16 vCPUs (Intel Xeon).", "Together these used 52 vCPU-minutes."]}}